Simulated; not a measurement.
{"formula": "Ti4CoNiP2", "space_group": "Pm", "property": "Bader charges", "method": {"name": "r²SCAN, with Bader's analysis of the density", "program": "our DFT code", "known_error": "In our tests on over 100 crystals, our DFT code's and VASP's mean charges of an element differed by 0.01 e in the median, and by about 0.3 e at most, in perchlorates, where our DFT code's match a calculation with all the electrons."}, "notes": ["Sites are numbered by element in the order of the structure's list, and are given only where an element's atoms differ by 0.05 e or more.", "A Bader charge is not an oxidation state: in a salt it's usually smaller, and in an alloy it also counts how the atoms share the space.", "Our own script averages the atoms' charges, and gives any maximum of the density on a bond between two like atoms of a non-metal or metalloid to those atoms.", "Electrons between the atoms, as in an electride, count as an atom's unless the density has a maximum there.", "The remaining notes are on the crystal's structure and ground state.", "r²SCAN puts the magnetic metals Cr, Fe and Co too low in energy beside many of their compounds, so one that has been made can seem unstable, most of all where that element is among its competing phases."], "structure": {"cell": {"a": 4.885, "b": 3.462, "c": 6.945, "beta": 109.65}, "sites": [["Ti", "1a", 0, 0, 0], ["Ti", "1a", 0.4865, 0, 0.5006], ["Ti", "1b", 0.0653, 0.5, 0.6537], ["Ti", "1b", 0.5496, 0.5, 0.1379], ["Co", "1a", 0.4108, 0, 0.8738], ["Ni", "1b", 0.1365, 0.5, 0.2819], ["P", "1a", 0.9105, 0, 0.3656], ["P", "1b", 0.6387, 0.5, 0.7833]], "relaxed_in": "r²SCAN", "starting_structure": "a calculated one from the Open Quantum Materials Database"}, "values": {"mean_charges_e": {"Ti": 1.4, "Co": -1.26, "Ni": -1.21, "P": -1.56}, "charges_of_unlike_sites_e": {"P1": -1.52, "P2": -1.6}, "mean_basin_volumes_Å3": {"Ti": 10.2, "Co": 16.2, "Ni": 16.2, "P": 18.8}}, "ground_state": {"method": "r²SCAN", "program": "our DFT code", "energy_above_hull_meV_per_atom": 73, "magnetic_order": "none"}, "run_times": {"this_property": ["Our DFT code, r²SCAN single point with Bader charges (8 atoms, 756 k-points): 21 s on 16 vCPUs (AMD EPYC)."]}}